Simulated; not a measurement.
{"formula": "Y3Mg3Au2Zn", "space_group": "P-62m", "property": "plasma frequency and Fermi velocity", "method": {"name": "r²SCAN", "program": "The DFT code and BoltzTraP2 26.3.1", "known_error": "In our tests on 28 metals, its plasma frequencies missed the measured ones by 13% in the median and were mostly too high, most of all in the magnets Fe and FeSn, at 1.7 and 2.6 times the measured."}, "notes": ["BoltzTraP2 interpolated the bands from 228 irreducible k-points. The sums over the Fermi surface are at 300 K, without spin–orbit coupling. The plasma frequency is Drude's, unscreened. All electrons are taken to have one mean free path λ, which isn't calculated. Correlations that make electrons heavier are left out."], "values": {"plasma_frequency_eV": 3.67, "rms_fermi_velocity_1e5_m_per_s": 4.16, "resistivity_times_mean_free_path_1e-16_ohm_m2": 17.0, "lowest_plasma_frequency_eV": 2.72, "highest_plasma_frequency_eV": 5.06, "resistivity_times_mean_free_path_along_best_axis_1e-16_ohm_m2": 9.43, "resistivity_times_mean_free_path_along_worst_axis_1e-16_ohm_m2": 28.6}, "structure": {"cell": {"a": 7.623, "c": 4.042}, "sites": [["Y", "3f", 0.4139, 0, 0], ["Mg", "3g", 0.7554, 0, 0.5], ["Au", "2d", "1/3", "2/3", 0.5], ["Zn", "1a", 0, 0, 0]], "relaxed_in": "r²SCAN", "starting_structure": "a calculated one from the Open Quantum Materials Database"}, "ground_state": {"method": "r²SCAN", "program": "dft", "energy_above_hull_meV_per_atom": 0, "magnetic_order": "none"}, "notes_on_the_results": {"notes": ["The plasma frequency is 2.72 eV in the ab plane and 5.06 along c, with a root mean square of 3.67. On their own k-mesh, these sums have 0.67 states per eV and atom at the Fermi level.", "The resistivity times λ is 28.6 × 10⁻¹⁶ Ω m² in the ab plane and 9.43 along c, with a harmonic mean of 17.0."]}, "run_times": {"this_property": ["r²SCAN single point with band energies (9 atoms, 250 k-points, bands at 49 k-points): 25 s on 4 vCPUs (AMD EPYC).", "r²SCAN single point with band energies, 4 runs (9 atoms, 250 k-points): from 13 s (bands at 108 k-points) to 21 s (bands at 320 k-points) on 16 vCPUs (AMD EPYC), summing to 68 s.", "BoltzTraP2, band interpolation and Boltzmann transport, 3 runs (9 atoms, 6 bands): from 5 s (49 irreducible k-points) to 6 s (228 irreducible k-points) on 4 vCPUs (Intel Xeon), summing to 16 s.", "Together these used 21 vCPU-minutes."]}}